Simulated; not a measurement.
{"formula": "Rh2Ga3", "space_group": "P-3m1", "property": "optical response and colour of a metal", "method": {"name": "r²SCAN", "program": "dft", "known_error": "In our tests on 21 metals, its reflectance near 633 nm missed the measured one by 4 percentage points in the median, but by 19 to 28 in copper, TiN and AuAl₂, and in an earlier test by 38 in VN."}, "notes": ["The spectrum is that of independent particles, without local fields or spin–orbit coupling. The free electrons' damping isn't calculated, but taken as 0.1 eV. The transitions between bands are smeared by 0.1 eV, and their lifetimes, which would smooth peaks and dips, are left out.", "A reflectance is a flat surface's at normal incidence, and the colour is that of its mirror reflection in daylight. They and ε are means over polarisations. The film is free-standing and has that mean ε, and the sunlight is AM1.5G. The sphere is far smaller than the wavelength, and a value for a range is a mean over photon energy. The dip is the lowest clear local minimum from 390 to 750 nm, and its place is only rough.", "The lowest plasmon is taken as the first energy at which ε₁ rises through zero with an ε₂ under 2, or under 5 if that zero is sharp. The strongest peak of energy loss can lie far higher. Over 8 eV ε₁ often grazes zero, so the plasmon can be many eV wide, and another zero could have counted. Its energy hasn't been tested against measurement."], "values": {"unscreened_plasma_energy_of_free_electrons_eV": 5.98, "least_unscreened_plasma_energy_over_polarisations_eV": 5.39, "polarisation_of_plasmon_and_onset": "across c", "lowest_plasmon_eV": 15.01, "interband_onset_eV": null, "reflectance_percent": {"450 nm": 42, "550 nm": 52, "633 nm": 50, "650 nm": 48}, "permittivity_at_633_nm": {"ε1": 0.22, "ε2": 16}, "dip_in_reflectance": {"wavelength_nm": 690, "reflectance_percent": 46}, "interband_ε2": {"0.5 eV": 58, "0.75 eV": 36, "1 eV": 11, "1.25 eV": 8.0, "1.5 eV": 9.5, "2 eV": 16, "3 eV": 8.4, "5 eV": 7.1}, "colour_CIELAB": {"L*": 77, "a*": -3, "b*": 9, "C*": 10}, "sunlight_absorbed_by_an_opaque_piece_percent": 39, "daylight_through_a_10_nm_film_percent": 32, "width_of_hyperbolic_range_eV": 0.0, "absorption_of_a_small_sphere_in_water_um2_per_um3": {"400 to 700 nm": 22, "700 to 1350 nm": 8.5}, "mean_interband_ε2_from_800_to_2500_nm": 21}, "structure": {"cell": {"a": 4.163, "c": 5.137}, "sites": [["Rh", "2d", "1/3", "2/3", 0.1535], ["Ga", "1a", 0, 0, 0], ["Ga", "2d", "1/3", "2/3", 0.6396]], "relaxed_in": "r²SCAN", "starting_structure": "a calculated one from the Alexandria database"}, "ground_state": {"method": "r²SCAN", "program": "dft", "energy_above_hull_meV_per_atom": 73, "magnetic_order": "none"}, "notes_on_the_results": {"notes": ["The free electrons' plasma energy is 5.98 eV (6.3 across c and 5.4 along c). The plasmon is given for light polarised across c, where the crystal conducts best. That polarisation's ε₁ first rises through zero at 1.83 eV, but with an ε₂ of 12 that is too damped to count as a plasmon. The lowest zero that is sharp, or has little loss, is the plasmon at 15.01 eV.", "Up to 8 eV, the mean ε₂ of the transitions between bands has local peaks of 16 at 2.0 eV and 9.6 at 6.4 eV. For light polarised across c, the ε₂ of the transitions between bands is already over 1 at 0.3 eV, the lowest energy that is looked at, so no onset is given. A clear window, in which it stays under 1 just above the plasmon, is looked for only where the plasmon lies under 5 eV.", "Between 0.5 and 5 eV, a small sphere of it in water absorbs with its most prominent peak at 1.71 eV, where its cross-section for each volume is 15 μm² per μm³ and ε is −3.3 + 10i for the polarisation that absorbs most. By 5 eV that cross-section has risen further, to 57. The sphere's plasmon needs ε₁ near −3.5 and a small ε₂.", "From 2.59 eV to 3.05 eV, ε₁ is negative for one polarisation and positive for another, and that is the widest of several such stretches. But to count as hyperbolic it has to be larger in size than ε₂ in both, and no such range is 0.05 eV wide. Within that stretch it comes nearest at 2.78 eV, where ε is −1.6 + 9.0i across c and 1.6 + 8.6i along c."]}, "run_times": {"this_property": ["r²SCAN single point with independent-particle optics (5 atoms, 972 k-points, 72 bands, k·p interpolation between the k-points): 43 s on 4 vCPUs (AMD EPYC)."]}}